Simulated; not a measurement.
{"material": "amorphous B₃₉Al₃₅Si₂₆ oxide", "family": "silicate glasses and oxynitrides", "design": {"base": "Si", "second": "Al", "second_percent": 35, "third": "B", "third_percent": 39, "fourth": null, "fourth_percent": 0, "nitrogen": 0}, "nominal_atomic_percent": {"Al": 13.31, "B": 14.83, "O": 61.98, "Si": 9.89}, "method": "One cell of this glass, which learned potentials quenched from the melt and DFT then relaxed. One cell's values scatter about the glass's. Springs kept the hot anions from pairing. So fast a quench leaves more disorder than a real glass has, and the composition may really crystallise or unmix. VASP then calculated the cells in r²SCAN+rVV10 at one k-point, without spin. A cell counts as relaxed if no force is over 0.15 eV/Å. A learned potential proposes how the ions follow a strain or a field, and directions in which it slides are pinned. That can leave one cell's modulus a fifth too high. The moduli are Voigt's averages, an upper bound. Neighbours are counted within 1.32 times the cation's usual distance to its three nearest anions, and their means are over the cations. The mean bond length averages each kind of bond's median. The formation energy is from the elements' crystals and molecules, whose runs had their own cutoff and k-meshes, with no correction. The electrons' responses are plain r²SCAN's. The spectrum is of independent electrons on a finer mesh, with the empty bands raised by HSE06's shift. Tauc's line is fitted where α is 30,000 to 200,000 per cm, and no gap is given where it ends well below the cells' lowest transitions. The index is at 633 nm, from ε∞ in a finite field, with that spectrum's dispersion.", "check_against_measurements": {"summary": "Against measurements on dense films and bulk glasses of oxides and oxynitrides, this method's mean error, and its root-mean-square error in a change, were: density 1% low and 5% (45 cases); Young's modulus 18% low and 21% (29 cases); index 1% high and 3% (34 cases); dielectric constant κ 3% low and 37% (76 cases); Tauc gap 13% low and 23% (31 cases, and 1 with no value). Over amorphous materials of all sorts, they were 1% high and 2% for 50 bond lengths, and 1% high and 13% for 53 coordination numbers. No formation energy or thermal conductivity was compared.", "properties": {"density": {"bar": "met", "least_change_taken_as_resolved": "12%"}, "Young's modulus": {"bar": "missed, with an error in a change of 21% (23% among films), against a bar of 11% and 64% for predicting no change", "least_change_taken_as_resolved": "26%"}, "refractive index": {"bar": "missed, with an error in a change of 4.1% among films, against a bar of 3.5% and 19% for predicting no change", "least_change_taken_as_resolved": "7%"}, "dielectric constant κ": {"bar": "missed, with an error in a change of 37% (45% among films), against a bar of 15% and 90% for predicting no change", "least_change_taken_as_resolved": "57%"}, "Tauc gap": {"bar": "missed, with an error in a change of 23%, against a bar of 9% and 39% for predicting no change", "least_change_taken_as_resolved": "26%"}, "mean bond length": {"bar": "missed, with an error in a change of 2.7% among films, against a bar of 2% and 22% for predicting no change", "least_change_taken_as_resolved": "4%"}, "mean coordination number": {"bar": "missed, with an error in a change of 13% (15% among films), against a bar of 10% and 69% for predicting no change", "least_change_taken_as_resolved": "17%"}}}, "atoms_in_the_cell": {"Al": 14, "B": 14, "O": 62, "Si": 10}, "density_g_per_cm3": 2.318, "youngs_modulus_gpa": 54.078, "mean_coordination": 3.737, "mean_bond_length_angstrom": 1.615, "formation_energy_ev_per_atom": -2.856, "static_dielectric_constant": 5.09, "refractive_index": 1.521, "tauc_gap_ev": 6.721, "bulk_modulus_gpa": 46.898, "shear_modulus_gpa": 20.675, "electronic_dielectric_constant": 2.286, "hse06_gap_between_levels_at_gamma_ev": 6.232, "failures": [], "structure_from_the_learned_potential": {"cubic_cell_side_angstrom": 10.89, "positions_angstrom": {"Al": [[3.039, 9.772, 5.24], [7.522, 9.57, 3.313], [2.848, 10.75, 8.002], [0.046, 0.455, 4.408], [9.08, 9.32, 10.258], [8.917, 10.37, 7.044], [5.095, 0.616, 2.049], [8.548, 2.042, 3.551], [4.688, 8.298, 7.267], [9.427, 4.53, 2.168], [1.856, 8.467, 3.352], [5.805, 6.207, 8.563], [2.321, 0.553, 2.661], [2.789, 7.878, 9.194]], "B": [[8.326, 1.026, 9.408], [8.111, 5.472, 4.635], [3.982, 7.266, 4.521], [9.532, 4.904, 8.184], [9.054, 2.579, 7.733], [1.896, 2.371, 5.039], [1.69, 3.68, 9.586], [4.936, 2.643, 7.083], [6.453, 9.643, 0.658], [3.872, 4.051, 8.473], [6.529, 3.441, 5.252], [5.456, 5.185, 4.19], [7.146, 0.715, 5.035], [0.334, 9.148, 6.054]], "O": [[3.576, 0.059, 1.261], [0.936, 3.033, 8.644], [0.472, 10.497, 2.906], [3.723, 2.963, 7.617], [0.163, 8.35, 7.084], [0.186, 4.15, 2.209], [5.439, 9.983, 10.709], [10.391, 10.251, 5.81], [3.667, 0.115, 6.352], [7.061, 6.164, 9.722], [9.707, 8.03, 9.327], [7.764, 0.419, 3.768], [5.051, 6.394, 4.525], [9.153, 3.876, 7.315], [4.389, 7.244, 8.697], [9.096, 9.117, 2.835], [7.773, 0.469, 6.218], [5.465, 3.397, 6.06], [8.621, 5.531, 1.024], [6.74, 4.795, 4.775], [2.854, 4.361, 9.319], [4.952, 4.19, 3.451], [6.152, 1.814, 1.442], [10.168, 5.979, 7.674], [2.989, 9.012, 7.779], [3.999, 1.662, 3.034], [10.272, 9.793, 0.532], [2.874, 3.941, 1.949], [9.996, 1.655, 7.335], [5.544, 1.499, 7.479], [10.038, 1.861, 4.259], [8.495, 2.84, 1.967], [3.484, 0.326, 9.511], [1.305, 7.046, 9.031], [8.775, 10.683, 8.92], [4.052, 8.275, 5.506], [0.604, 8.087, 2.275], [1.395, 9.017, 5.154], [2.979, 7.177, 3.672], [7.172, 3.723, 10.755], [9.27, 4.762, 9.51], [2.732, 3.297, 4.516], [6.205, 7.174, 6.98], [6.917, 8.646, 4.664], [1.2, 2.718, 6.128], [3.012, 8.824, 10.627], [6.214, 9.976, 2.059], [1.315, 0.523, 7.671], [5.767, 0.433, 5.021], [8.373, 8.732, 6.887], [5.069, 4.656, 8.436], [1.454, 1.811, 1.828], [8.256, 6.549, 5.386], [7.306, 2.478, 4.779], [8.124, 2.127, 8.612], [1.196, 3.676, 10.822], [8.099, 1.176, 10.742], [1.753, 1.082, 4.504], [8.901, 4.851, 3.803], [7.595, 9.122, 0.264], [2.987, 9.902, 3.482], [5.674, 9.736, 7.347]], "Si": [[7.435, 2.409, 0.727], [0.717, 1.98, 7.465], [8.011, 5.125, 10.485], [5.354, 0.181, 6.575], [10.766, 7.342, 8.366], [3.809, 10.204, 10.709], [1.383, 3.373, 1.498], [3.638, 3.26, 3.176], [7.414, 7.841, 5.992], [10.481, 9.338, 2.043]]}}, "structure_relaxed_by_dft": {"cubic_cell_side_angstrom": 10.889, "positions_angstrom": {"Al": [[3.06, 9.814, 5.243], [7.515, 9.504, 3.274], [2.776, 10.768, 8.047], [0.093, 0.362, 4.388], [9.108, 9.301, 10.242], [8.97, 10.404, 7.078], [5.137, 0.597, 2.068], [8.513, 1.977, 3.598], [4.676, 8.355, 7.322], [9.444, 4.527, 2.186], [1.821, 8.498, 3.36], [5.796, 6.247, 8.589], [2.406, 0.527, 2.673], [2.764, 7.881, 9.216]], "B": [[8.367, 1.033, 9.444], [8.147, 5.573, 4.605], [3.965, 7.308, 4.579], [9.494, 4.882, 8.164], [8.968, 2.572, 7.708], [1.883, 2.33, 4.996], [1.648, 3.637, 9.533], [4.942, 2.789, 6.978], [6.453, 9.6, 0.615], [3.842, 4.092, 8.436], [6.602, 3.556, 5.184], [5.438, 5.247, 4.158], [7.109, 0.456, 5.07], [0.358, 9.125, 6.074]], "O": [[3.626, 0.064, 1.265], [0.85, 3.176, 8.509], [0.543, 10.33, 2.936], [3.7, 3.089, 7.474], [0.181, 8.288, 7.067], [0.191, 4.082, 2.144], [5.423, 9.906, 10.671], [10.417, 10.241, 5.847], [3.602, 0.167, 6.407], [7.059, 6.161, 9.74], [9.728, 8.005, 9.317], [7.685, 0.357, 3.778], [5.029, 6.431, 4.578], [9.052, 3.873, 7.296], [4.381, 7.286, 8.741], [9.096, 9.068, 2.824], [7.784, 0.424, 6.215], [5.521, 3.557, 5.996], [8.659, 5.526, 1.019], [6.773, 4.887, 4.614], [2.833, 4.305, 9.327], [4.896, 4.265, 3.421], [6.187, 1.769, 1.426], [10.155, 5.945, 7.657], [2.946, 9.038, 7.825], [4.052, 1.657, 3.051], [10.292, 9.747, 0.538], [2.865, 3.849, 1.885], [9.923, 1.653, 7.293], [5.543, 1.64, 7.402], [10.049, 1.727, 4.172], [8.48, 2.851, 2.037], [3.503, 0.359, 9.513], [1.314, 6.994, 9.021], [8.834, 10.691, 8.95], [4.061, 8.33, 5.565], [0.6, 7.971, 2.274], [1.425, 9.05, 5.179], [2.952, 7.222, 3.739], [7.188, 3.72, 10.785], [9.258, 4.74, 9.496], [2.709, 3.268, 4.477], [6.199, 7.25, 7.035], [6.934, 8.662, 4.69], [1.123, 2.662, 6.045], [2.945, 8.868, 10.633], [6.222, 9.93, 2.028], [1.259, 0.589, 7.761], [5.727, 0.353, 5.079], [8.381, 8.778, 6.932], [5.038, 4.709, 8.445], [1.444, 1.713, 1.864], [8.249, 6.573, 5.47], [7.401, 2.611, 4.787], [8.08, 2.099, 8.62], [1.179, 3.424, 10.762], [8.204, 1.206, 10.784], [1.791, 1.018, 4.489], [9.003, 5.029, 3.79], [7.608, 9.108, 0.214], [3.047, 9.887, 3.483], [5.614, 9.828, 7.457]], "Si": [[7.476, 2.412, 0.763], [0.644, 2.019, 7.429], [8.021, 5.121, 10.491], [5.274, 0.252, 6.653], [10.774, 7.294, 8.354], [3.809, 10.212, 10.702], [1.373, 3.26, 1.462], [3.645, 3.259, 3.152], [7.422, 7.877, 6.042], [10.492, 9.233, 2.031]]}}, "run_times": ["melt and quench on the learned potential PET-MAD-S 1.6 (with VASP's single points, to correct its pressure), 6 runs (97 to 100 atoms): 5,752 to 6,289 s each on 4 vCPUs (AMD EPYC).", "r²SCAN+rVV10 relaxation in VASP, 6 runs (97 to 100 atoms): 186 to 2,782 s each on 16 vCPUs (AMD EPYC, Intel Xeon).", "r²SCAN response to a field in VASP, 4 runs (100 atoms): 625 to 1,537 s each on 16 vCPUs (AMD EPYC, Intel Xeon).", "r²SCAN response to a field in VASP (again, by damped steps, as the Born charges had missed their sum rule) (100 atoms): 1,757 s on 16 vCPUs (AMD EPYC).", "r²SCAN+rVV10 force constants in VASP, 4 runs (100 atoms): 413 to 682 s each on 16 vCPUs (AMD EPYC).", "r²SCAN+rVV10 elastic constants in VASP, 6 runs (97 to 100 atoms): 541 to 1,344 s each on 16 vCPUs (AMD EPYC, Intel Xeon).", "HSE06 levels in VASP, 4 runs (100 atoms): 74 to 182 s each on 16 vCPUs (AMD EPYC, Intel Xeon).", "r²SCAN optical spectrum in VASP, 4 runs (100 atoms): 329 to 672 s each on 16 vCPUs (AMD EPYC, Intel Xeon)."]}